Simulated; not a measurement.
{"formula": "ErFe4Al8", "space_group": "I4/mmm", "property": "electric field gradients and quadrupole couplings", "method": {"name": "r²SCAN", "program": "our DFT code", "known_error": "In our tests on 74 crystals, none a known magnet or with a U, 83 quadrupole couplings lay typically 10% from the measured ones, but small ones can be far off, and in four salts with nearly degenerate d orbitals Fe's Mössbauer splittings were mostly 1.6 to 3 times too large."}, "notes": ["The gradients are for atoms at rest. Vzz is the tensor's principal value of largest size. A coupling is the size of eQVzz/h, for the isotope's tabulated quadrupole moment Q (Stone, IAEA, INDC(NDS)-0833, 2021). A site's number counts its element's sites in the structure's order.", "The gradients are those of the magnetic state, whose order, uneven filling of the orbitals or slight distortion can give a site a gradient or an asymmetry that the structure's symmetry forbids. Where it makes a site's atoms differ, the largest is given. An NQR line leaves out the hyperfine field of that order, which would split it.", "In our tests on five metals of lanthanides with 4f in the core, each relaxed in both codes, our DFT code's and VASP's gradients at atoms other than the lanthanide and Pt differed by up to a quarter, and small ones and their asymmetries by more.", "Any hyperfine field from the 4f moments of Er is left out.", "The remaining notes are on the crystal's structure and ground state.", "Er is calculated as trivalent, with its 4f electrons held in the core, so their moment and levels are left out. Its PAW file is pslibrary's, regenerated with an added f projector that was set by agreement with VASP.", "r²SCAN can give a metal moments that are too large, or that the real one lacks, and can choose the wrong order."], "caution": "Some of these results are doubtful; see the notes after them.", "structure": {"cell": {"a": 8.686, "c": 4.99}, "sites": [["Er", "2a", 0, 0, 0], ["Fe", "8f", 0.25, 0.25, 0.25], ["Al", "8i", 0.3409, 0, 0], ["Al", "8j", 0.2785, 0.5, 0]], "relaxed_in": "r²SCAN", "starting_structure": "a calculated one from the Materials Project"}, "values": {"sites": {"Er": {"Vzz_1e21_V_per_m2": null}, "Fe": {"Vzz_1e21_V_per_m2": -2.2, "asymmetry": 0.18}, "Al1": {"Vzz_1e21_V_per_m2": -2.25, "asymmetry": 0.56, "Vzz_axis": "at right angles to c", "isotope": "27Al", "quadrupole_coupling_size_MHz": 7.96, "highest_NQR_line_MHz": 2.27}, "Al2": {"Vzz_1e21_V_per_m2": 2.94, "asymmetry": 0.88, "Vzz_axis": "at right angles to c", "isotope": "27Al", "quadrupole_coupling_size_MHz": 10.4, "highest_NQR_line_MHz": 2.81}}}, "ground_state": {"method": "r²SCAN", "program": "our DFT code", "energy_above_hull_meV_per_atom": 0, "magnetic_order_without_4f_moments": "ferromagnetic"}, "notes_on_the_results": {"notes": ["In 10²¹ V/m², Vzz comes out as +8.01 (asymmetry 0.00) at Er. That isn't given as a value, since the 4f electrons are frozen as a round shell, which leaves out their own gradient.", "By Löwdin's projections, Al1's p orbital along the axis of Vzz holds 0.87 electrons, and the two across it 0.72 each on average; Al2's p orbital along the axis of Vzz holds 0.68 electrons, and the two across it 0.85 each on average. These counts move charge from anions to cations, so they compare only between sites with like neighbours, and to about 0.03 electron. In our tests an imbalance of under 0.2 electron followed the gradient poorly.", "At Fe, a coarser mesh of k-points may change the gradient by up to a quarter, or by 0.04 × 10²¹ V/m² where it is small.", "Where the asymmetry is near 1, Vzz's sign and axis say little."]}, "run_times": {"this_property": ["Our DFT code, r²SCAN single point with electric field gradients, 2 runs (13 atoms, spin-polarised): 16 s (500 k-points) and 27 s (1,215 k-points) on 16 vCPUs (AMD EPYC).", "Our DFT code, r²SCAN single point (13 atoms, 500 k-points, spin-polarised): 19 s on 16 vCPUs (AMD EPYC).", "Together these used 17 vCPU-minutes."]}}